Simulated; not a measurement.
{"step": "Ru(EtCp)2* + O* → Ru(cyclo[C(CHCH3)CHCHCHCH])(EtCp)* + OH*", "abbreviations": {"EtCp": "ethylcyclopentadienyl, C7H9"}, "face": "Ru(0001)", "about": "Part of a network of reactions for the thermal atomic layer deposition of Ru on itself. The slab was cut from the crystal at rev-vdW-DF2's lattice (a = 2.711, c = 4.276 Å), and is 6.4 Å thick, with its lowest 50% of atoms held. In rev-vdW-DF2's tests of this slab with Cl, CO and an adatom, a finer k-mesh than the energies' moved an energy of adsorption by up to 0.01 eV (0.5%), a wider cell (where the site was the same) by 0.01 eV (0.6%), and more held layers by 0.07 eV (3.3%), where the percentages are of those energies' mean size.", "method": "Plane-wave PAW DFT in our DFT code. rev-vdW-DF2 made the structures and vibrations, from starts that learned potentials proposed, and r²SCAN+rVV10, optB88-vdW and RPBE are single points on those structures. optB88-vdW is close kin to rev-vdW-DF2, so their agreement shows little, and RPBE has no dispersion, so it binds large fragments too weakly. A star marks what is adsorbed. Each fragment is alone in its cell on a clean face, where a film that grows is crowded and rough. Energies are electronic, with no zero-point energy unless they say so. The slab is Ru100, with its lowest 50 atoms held, in a cell of 1.59 nm² by 27.5 Å, with a dipole correction. Its k-mesh is 2×2 shifted for structures and 3×3 shifted for energies, which are extrapolated from a Gaussian smearing of 0.2 eV. Each energy had a search for lower electronic states. rev-vdW-DF2's also tested for a magnet, and the other methods have spin only where it found one. Wavenumbers are with the slab held still, so by the reduced mass the stretch of a bond to one of its atoms is too low, by up to about half where that atom is much the lighter. Reactants and products are each at their lowest found, and apart, from runs that aren't among those timed here. For a metal complex that any cycle doses, a whole silane, H2, O2, O3 and N2O, that is only among the forms in which it lands from the gas. Atoms count as bonded within 1.22 times the sum of their covalent radii plus 0.1 Å, and hollows of different stacking aren't told apart.", "search": "The learned potential PET-MAD began 18 scans and 40 guesses with the bonds half made, and refined the lowest, which it also tried at 24 other places. Another learned potential climbed from 32 copies of the lowest tops. DFT tried 4 of the lowest paths, and a lower one may exist. Moves between sites and conformers are taken to be faster than the step. One calculator jumped between all these structures, which is the likely cause of any warning on its trajectory's energy.", "known_errors": ["Against 15 barriers of small molecules on Ru, Rh, Ir and NiAl, derived from measurements (three are those of functionals that match molecular beams, one of them RPBE), the mean absolute error was 0.41 eV (46% of the mean size) in rev-vdW-DF2, 0.50 (55%) in r²SCAN+rVV10, 0.35 (39%) in optB88-vdW and 0.16 (18%) in RPBE. On average rev-vdW-DF2 put the 7 from the gas 0.56 eV (77%) too low, the 5 splittings on the surface 0.29 eV (31%) too low and the 3 recombinations 0.28 eV (22%) too high. In rev-vdW-DF2, 29 differences between them of over 0.2 eV (0.87 on average) were 58% off, and 86% had the right sign. So rev-vdW-DF2 missed our pass mark (0.2 eV and 25%, with differences under 50% off and 85% right in sign). RPBE met it. Trends between faces are barely tested. No measured case had a halogen, a precursor or a large ligand, or was on Mo or a silicide.", "In all 26 whole reactions that were checked against tabulated enthalpies (of metal halides, carbonyls and RuO₄), all four methods put the way from the gaseous precursor to the film too far uphill, by a mean 1.6 to 1.9 eV a molecule (47% to 57% of the mean size). Their spread doesn't show this error, and how it's shared among the steps is unknown.", "A random 162 steps were searched again on PET-MAD alone, about three times as hard and from another seed. In rev-vdW-DF2 its top was over 0.1 eV lower (about 14% of a typical barrier) in 24, and that much higher in 11. Only 10 of the lower ones were converged saddles that lead to the products, and those were at most 0.5 eV lower.", "As a test of the program alone, VASP made r²SCAN+rVV10 single points on the same structures for 1099 steps of smaller fragments without spin. Its barriers differed from our DFT code's by a mean 0.004 eV (0.6% of their mean size), and by at most 0.03."], "outcome": "On the lowest proposed path DFT found no saddle, and its products relaxed straight back to the reactants. The path may rise further, so the barrier is a lower bound for it. The top is no stationary point: DFT relaxed it with its reacting coordinates held where PET-MAD's path was highest, and with springs on any other bond within the adsorbate that was about to part.", "top_above_the_reactants_eV": {"rev-vdW-DF2": 1.47, "r²SCAN+rVV10": 1.58, "optB88-vdW": 1.49, "RPBE": 1.61, "range": "0.14 eV, 9% of their mean size (0.11 eV without RPBE)"}, "reaction_energy_eV": {"rev-vdW-DF2": -1.3, "r²SCAN+rVV10": -1.41, "optB88-vdW": -1.15, "RPBE": -0.23, "range": "1.18 eV, 115% of their mean size (0.26 eV without RPBE)", "signs": "agree"}, "rates": {"about": "By transition-state theory, at kT/h over the highest in free energy of the top and the two sides, with no tunnelling, diffusion or count of equivalent paths. Where two fragments meet, a constant is per site, and is to be multiplied by both coverages. The adsorbate's atoms vibrate harmonically on a rigid slab, with imaginary modes and those under 50 cm⁻¹ raised to that, which understates the entropy of what is loosely bound.", "°C": [200, 300, 400], "forward": {"rev-vdW-DF2_zero_point_change_to_the_top_eV": -0.17, "rev-vdW-DF2_prefactor_over_the_top_at_300_°C_per_s": "4.5e+12", "log10_rate_constant_per_s": {"rev-vdW-DF2": [-1.3, 1.2, 3.0], "r²SCAN+rVV10": [-2.4, 0.3, 2.2], "optB88-vdW": [-1.5, 1.0, 2.8], "RPBE": [-2.7, 0.0, 2.0], "range": [1.4, 1.2, 1.0], "range_without_RPBE": [1.1, 0.9, 0.8]}}, "backward": {"rev-vdW-DF2_zero_point_change_to_the_top_eV": -0.06, "rev-vdW-DF2_prefactor_over_the_top_at_300_°C_per_s": "2.1e+13", "log10_rate_constant_per_s": {"rev-vdW-DF2": [-15.5, -10.5, -7.0], "r²SCAN+rVV10": [-17.9, -12.4, -8.6], "optB88-vdW": [-14.2, -9.4, -6.0], "RPBE": [-5.6, -2.3, 0.1], "range": [12.3, 10.1, 8.7], "range_without_RPBE": [3.7, 3.0, 2.6]}}}, "in_rev-vdW-DF2": {"apart": {"Ru(EtCp)2*": "C to 1 Ru (×3); H to 1 Ru", "O*": "O to 3 Ru", "Ru(cyclo[C(CHCH3)CHCHCHCH])(EtCp)*": "Ru to 3 Ru; C to 1 Ru (×6)", "OH*": "O to 3 Ru"}, "along_the_path": {"before": {"eV_against_the_top_on_the_structures_mesh": -1.43, "parting_C22–H24_Å": 1.1, "forming_H24–O34_Å": 2.26, "bonded": "C to 1 Ru (×2); C to 2 Ru; H to 1 Ru; O to 3 Ru"}, "top": {"eV_against_the_top_on_the_structures_mesh": 0.0, "parting_C22–H24_Å": 1.64, "forming_H24–O34_Å": 1.06, "bonded": "C to 1 Ru (×2); C to 2 Ru; H to 1 Ru; O to 3 Ru"}}, "at_the_top": {"bonds_to_the_slab_Å": {"C28–Ru(s)": [2.43], "C30–Ru(s)": [2.25, 2.53], "H31–Ru(s)": [1.91], "C32–Ru(s)": [2.37], "O34–Ru(s)": [2.1, 2.11, 2.13]}, "own_bonds_Å": {"C2–C6": 1.53, "Ru1–C9": 2.19, "C6–C9": 1.5, "Ru1–C10": 2.17, "C9–C10": 1.44, "Ru1–C12": 2.18, "C10–C12": 1.43, "Ru1–C14": 2.19, "C12–C14": 1.43, "Ru1–C16": 2.18, "C9–C16": 1.44, "C14–C16": 1.43, "C18–C22": 1.5, "Ru1–C25": 2.3, "C22–C25": 1.42, "Ru1–C26": 2.21, "C25–C26": 1.44, "Ru1–C28": 2.19, "C26–C28": 1.43, "Ru1–C30": 2.21, "C28–C30": 1.49, "C30–H31": 1.17, "Ru1–C32": 2.25, "C25–C32": 1.47, "C30–C32": 1.49}, "bader_charge_e": -0.71, "bader_charges_e": {"Ru1": 0.64, "C2": 0.03, "C6": 0.06, "C9": -0.08, "C10": -0.11, "C12": -0.1, "C14": -0.1, "C16": -0.11, "C18": 0.02, "C22": -0.11, "C25": -0.06, "C26": -0.11, "C28": -0.2, "C30": -0.28, "C32": -0.23, "O34": -1.03}, "work_function_eV": {"clean": 5.29, "with_it": 4.07}, "d_band_centre_of_the_bonded_atoms_when_clean_eV": -1.46, "largest_move_of_a_slab_atom_Å": 0.07, "wavenumbers_cm-1": "275i 29 37 44 60 62 79 89 102 118 138 172 175 194 227 233 266 293 300 338 356 368 379 392 420 444 450 463 501 568 579 592 608 614 641 693 726 761 765 802 808 815 820 823 839 845 875 884 895 900 937 967 982 1008 1011 1020 1030 1042 1044 1055 1060 1065 1105 1180 1189 1190 1214 1245 1283 1296 1299 1335 1344 1359 1364 1369 1382 1412 1416 1428 1432 1445 1449 1451 1871 2225 2828 2887 2893 2919 2930 2991 3003 3010 3038 3071 3076 3124 3130 3134 3142 3151", "structure_Å": "Ru1 0.00 0.00 4.08; C2 -3.78 -1.06 3.84; H3 -3.04 -1.63 3.25; H4 -3.98 -1.63 4.77; H5 -4.71 -1.03 3.26; C6 -3.28 0.35 4.14; H7 -4.05 0.89 4.74; H8 -3.19 0.92 3.20; C9 -1.99 0.42 4.89; C10 -1.36 -0.63 5.66; H11 -1.73 -1.64 5.76; C12 -0.16 -0.10 6.25; H13 0.53 -0.65 6.88; C14 -0.04 1.27 5.86; H15 0.77 1.94 6.14; C16 -1.16 1.59 5.03; H17 -1.35 2.56 4.56; C18 3.92 1.28 3.79; H19 4.94 1.29 4.21; H20 3.30 1.97 4.41; H21 3.98 1.74 2.78; C22 3.36 -0.10 3.73; H23 3.69 -0.84 4.47; H24 4.13 -0.71 2.41; C25 2.08 -0.33 3.16; C26 1.31 -1.55 3.21; H27 1.63 -2.47 3.70; C28 0.12 -1.42 2.42; H29 -0.70 -2.14 2.40; C30 0.06 -0.04 1.87; H31 -0.95 0.55 1.93; C32 1.31 0.63 2.36; H33 1.43 1.71 2.42; O34 4.40 -0.92 1.41; Ru(s) 0.32 -1.75 0.02; Ru(s) -1.03 0.62 0.02; Ru(s) 1.67 0.66 0.03; Ru(s) 3.05 -1.75 0.03; Ru(s) 5.81 -1.75 0.04; Ru(s) 4.42 0.66 0.03"}}, "notes": ["Ru(EtCp)2* is taken as it lands from the gas, with no full bond from its Ru to the slab. A form with one may be much lower, and may be the one in which it lands on another face.", "Whatever has over nine atoms other than H is in a wider cell than the rest. Each energy is taken against its own cell's clean slab."], "doubts": ["Some of these results are doubtful; see the notes after them."], "notes_on_the_results": {"doubts": ["Ru(cyclo[C(CHCH3)CHCHCHCH])(EtCp)* has a ring that lies on the slab, and holds its Ru by only one carbon, so it's well on the way to splitting."]}, "run_times": ["a search for a fragment's poses with the learned potential PET-MAD (133 atoms): 593 s on 16 vCPUs (AMD EPYC).", "a search for a step's saddles with the learned potential PET-MAD (134 atoms): 3,077 s on 16 vCPUs (AMD EPYC).", "rev-vdW-DF2 search for a saddle and its ends in our DFT code, with the learned potential PET-MAD choosing the steps, 2 runs (134 atoms): 800 to 5,821 s each on 16 vCPUs (AMD EPYC).", "rev-vdW-DF2 relaxation of a slab in our DFT code (100 atoms): 82 s on 16 vCPUs (AMD EPYC).", "rev-vdW-DF2 single point on a slab in our DFT code, with a search for lower electronic states, 3 runs (100 to 134 atoms): 43 to 1,504 s each on 16 vCPUs (AMD EPYC).", "r²SCAN+rVV10 single point on a slab in our DFT code, with a search for lower electronic states, 2 runs (100 to 134 atoms): 330 to 556 s each on 16 vCPUs (AMD EPYC).", "optB88-vdW single point on a slab in our DFT code, with a search for lower electronic states, 2 runs (100 to 134 atoms): 94 to 232 s each on 16 vCPUs (AMD EPYC).", "RPBE single point on a slab in our DFT code, with a search for lower electronic states, 2 runs (100 to 134 atoms): 73 to 193 s each on 16 vCPUs (AMD EPYC).", "searches for saddles and their ends with a learned potential, and not DFT (134 atoms): 25 s on one shared H100.", "rev-vdW-DF2 force constants of an adsorbate by finite differences in our DFT code, 6 runs (134 atoms): 1,310 to 2,145 s each on 16 vCPUs (AMD EPYC)."]}